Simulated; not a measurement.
{"formula": "Mg2ZnGa", "space_group": "Amm2", "property": "electric field gradients and quadrupole couplings", "method": {"name": "r²SCAN", "program": "dft", "known_error": "In our tests on 74 crystals, 83 quadrupole couplings of various elements lay typically 10% from the measured ones, and within 25% four times in five, though small ones can be far off."}, "notes": ["The gradients are for atoms at rest. Vzz is the tensor's principal value of largest size. A coupling is the size of eQVzz/h, for the isotope's tabulated quadrupole moment Q (Stone, IAEA, INDC(NDS)-0833, 2021). A site's number counts its element's sites in the structure's order."], "caution": "Some of these results are doubtful; see the notes after them.", "values": {"sites": {"Mg1": {"Vzz_1e21_V_per_m2": -0.65, "asymmetry": 0.64, "isotope": "25Mg", "quadrupole_coupling_size_MHz": 3.13, "highest_NQR_line_MHz": 0.879}, "Mg2": {"Vzz_1e21_V_per_m2": -0.44, "asymmetry": 0.98, "isotope": "25Mg", "quadrupole_coupling_size_MHz": 2.1, "highest_NQR_line_MHz": 0.557}, "Zn": {"Vzz_1e21_V_per_m2": 5.17, "asymmetry": 0.1, "isotope": "67Zn", "quadrupole_coupling_size_MHz": 15.3, "highest_NQR_line_MHz": 4.57}, "Ga": {"Vzz_1e21_V_per_m2": 7.95, "asymmetry": 0.26, "Vzz_axis": "along b", "isotope": "69Ga", "quadrupole_coupling_size_MHz": 32.9, "highest_NQR_line_MHz": 16.6}}}, "structure": {"cell": {"a": 4.256, "b": 3.373, "c": 10.263}, "sites": [["Mg", "2a", 0, 0, 0], ["Mg", "2b", 0.5, 0, 0.3185], ["Zn", "2a", 0, 0, 0.7308], ["Ga", "2b", 0.5, 0, 0.59]], "relaxed_in": "r²SCAN", "starting_structure": "a calculated one from the Alexandria database"}, "ground_state": {"method": "r²SCAN", "program": "dft", "energy_above_hull_meV_per_atom": 30, "magnetic_order": "none"}, "notes_on_the_results": {"notes": ["By Löwdin's projections, Ga's p orbital along the axis of Vzz holds 0.93 electrons, and the two across it 1.29 each on average. These counts move charge from anions to cations, so they compare only between sites with like neighbours, and to about 0.03 electron. In our tests such counts followed large changes of a gradient, but not always those of about 10%.", "At Mg1, Mg2 and Zn, a coarser mesh of k-points may change the gradient by up to a quarter, or by 0.04 × 10²¹ V/m² where it is small.", "Where the asymmetry is near 1, Vzz's sign and axis say little."]}, "run_times": {"this_property": ["r²SCAN single point with electric field gradients, 2 runs (4 atoms): 17 s (5,616 k-points) and 25 s (13,068 k-points) on 16 vCPUs (AMD EPYC).", "r²SCAN single point (4 atoms, 3,000 k-points): 43 s on 4 vCPUs (Intel Xeon).", "Together these used 14 vCPU-minutes."]}}